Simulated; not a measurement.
{"formula": "CaMgSiO4", "space_group": "Pnma", "property": "a first look at the mean thermal expansion and, from orthorhombic up, each axis's", "method": {"name": "quasi-harmonic phonons in a learned potential, starting from the crystal as relaxed in r²SCAN", "program": "the learned potential PET-OMAD", "settings": {"potential": "PET-OMAD"}, "run_in": "PET-OMAD", "by_quantity": ["bulk modulus: PET-OMAD, Reuss's bound at 300 K, on a structure that the potential relaxed and DFT didn't", "Grüneisen parameter: PET-OMAD, quasi-harmonic to first order, on a structure that the potential relaxed and DFT didn't, at 300 K", "heat capacity: PET-OMAD, quasi-harmonic to first order, at constant pressure, on a structure that the potential relaxed and DFT didn't, at 300 K", "linear thermal expansion: PET-OMAD, quasi-harmonic to first order, on a structure that the potential relaxed and DFT didn't, at 300 K; a mean over directions", "mean linear thermal expansion: PET-OMAD, quasi-harmonic to first order, on a structure that the potential relaxed and DFT didn't; a mean over directions"], "in_general": "The potential, not DFT, relaxes the crystal, whose phonons are calculated with it pulled and pushed. Grüneisen's relation gives the expansion, at the volume of 0 K. A potential's phonons can change erratically with strain. Which axis expands most is often wrong. The potential gives the forces and stresses. Our own scripts relax the crystal and take its compliance and force constants by finite differences, phonopy interpolates those, and the scripts sum over the modes.", "caveats": ["In our test PET-OMAD ranked the axes rightly for only 11 of 22 crystals. It leaves out electrons, spins, defects, melting and other changes of phase, and any anharmonicity beyond the modes' shift with strain.", "This first-order formula was chosen here over the full quasi-harmonic one because it matched measured expansions better, and this crystal may have been among those compared."]}, "caution": "Some of these results are doubtful; see the notes after them.", "structure": {"cell": {"a": 11.091, "b": 6.366, "c": 4.815}, "sites": [["Ca", "4c", 0.2236, 0.25, 0.4777], ["Mg", "4a", 0, 0, 0], ["Si", "4c", 0.4194, 0.25, 0.911], ["O", "4c", 0.0518, 0.25, 0.7476], ["O", "4c", 0.4232, 0.25, 0.2469], ["O", "8d", 0.1469, 0.5448, 0.2723]], "relaxed_in": "r²SCAN", "starting_structure": "a measured one from the Crystallography Open Database"}, "values": {"mean_linear_thermal_expansion_at_300_K_by_a_learned_potential_in_10⁻⁶/K": 9.3, "mean_linear_thermal_expansion_from_300_to_1000_K_by_a_learned_potential_in_10⁻⁶/K": 11.1, "mean_Grüneisen_parameter_at_300_K_by_a_learned_potential": 1.16, "thermal_pressure_coefficient_at_300_K_by_a_learned_potential_in_MPa/K": 2.8, "Reuss_bulk_modulus_at_300_K_by_a_learned_potential_in_GPa": "98.3 (and 104.7 at 0 K without vibrations)", "heat_capacity_at_constant_pressure_at_300_K_by_a_learned_potential_in_J/(K·mol_of_atoms)": 18.0, "thermal_expansion_along_a_at_300_K_by_a_learned_potential_in_10⁻⁶/K": 7.9, "thermal_expansion_along_b_at_300_K_by_a_learned_potential_in_10⁻⁶/K": 12.4, "thermal_expansion_along_c_at_300_K_by_a_learned_potential_in_10⁻⁶/K": 7.7}, "notes_on_the_results": {"notes": ["Thermal expansion, quasi-harmonic to first order, in the learned potential PET-OMAD, which learned PBEsol. The potential itself relaxed the crystal, to 12.11 Å³ per atom, and every value here is for that structure, which DFT didn't relax. The phonons are on a dense mesh, with the crystal pulled and pushed a little. The axes are those of its cell in Pnma, with a = 11.07, b = 6.35 and c = 4.82 Å. The values along them are very unsure: the length of our pulls alone can part two equivalent directions by 10 × 10⁻⁶/K, as it did when hcp Zr was treated as orthorhombic. In our test PET-OMAD ranked the axes rightly for only 11 of 22 crystals. It leaves out electrons, spins, defects, melting and other changes of phase, and any anharmonicity beyond the modes' shift with strain.", "At 300 K the mean linear coefficient is 9.3 × 10⁻⁶/K: 7.9 along a, 12.4 along b and 7.7 along c. The mean coefficient is 3.2 at 100 K, 7.4 at 200 K, 10.3 at 400 K, 10.8 at 500 K, 11.4 at 700 K, 11.7 at 1000 K and 11.9 at 1300 K, and averages 11.1 from 300 to 1000 K. The modes and the stiffness are kept as at 0 K, so a real crystal's coefficient usually rises further when hot.", "At 300 K the coefficient is the mean Grüneisen parameter, 1.16, times the heat capacity, 2.42 J/(K cm³), over three times the bulk modulus, 100.4 GPa by Reuss's bound, all at the volume that zero-point motion gives at 0 K. The first two multiply to the thermal pressure coefficient, by which the pressure rises at fixed volume: 2.80 MPa/K.", "The lowest third of the modes, at 191 cm⁻¹ on average and with 40% of their kinetic energy on O, have a Grüneisen parameter of 1.12, and add 3.9 × 10⁻⁶/K to the mean coefficient. For the middle third (355 cm⁻¹, 60% on O) those are 1.51 and 4.4, and for the highest (715 cm⁻¹, 71% on O) 0.60 and 1.0.", "If the cell were held, the thermal pressure would grow by 2.46 along a, 3.20 along b and 2.93 along c, in MPa/K. The compliances that turn that into strain, at the volume of 0 K, are S₁₁ = 9.04, S₂₂ = 7.83, S₃₃ = 5.52, S₁₂ = −3.25, S₁₃ = −1.37 and S₂₃ = −1.59 per TPa.", "Zero-point motion changes the static crystal's volume by +0.94%, and warming to 300 K by a further +0.45%. That takes the bulk modulus from the static crystal's 104.7 GPa to 98.3. The heat capacity at 300 K is 17.8 J/(K·mol of atoms) at constant volume, and 18.0 at constant pressure."], "on_the_method": {"caveats": ["The phonons are on a dense mesh, with the crystal pulled and pushed a little. The axes are those of its cell in Pnma, with a = 11.07, b = 6.35 and c = 4.82 Å. The values along them are very unsure: the length of our pulls alone can part two equivalent directions by 10 × 10⁻⁶/K, as it did when hcp Zr was treated as orthorhombic."]}}, "run_times": {"this_calculation": ["The learned potential PET-OMAD, relaxation (28 atoms): 10 s on 4 vCPUs (AMD EPYC).", "The learned potential PET-OMAD, relaxation, and quasi-harmonic phonons in supercells (28-atom unit cell): 9.0 min on 4 vCPUs (AMD EPYC).", "Together these used 37 vCPU-minutes."]}}